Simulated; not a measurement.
{"formula": "NaAuS2", "space_group": "P2_1/c", "property": "Bader charges", "method": {"name": "r²SCAN, with Bader's analysis of the density", "program": "our DFT code", "known_error": "In our tests on over 100 crystals, our DFT code's and VASP's mean charges of an element differed by 0.01 e in the median, and by about 0.3 e at most, in perchlorates, where our DFT code's match a calculation with all the electrons."}, "notes": ["Sites are numbered by element in the order of the structure's list, and are given only where an element's atoms differ by 0.05 e or more.", "A Bader charge is not an oxidation state: in a salt it's usually smaller, and in an alloy it also counts how the atoms share the space.", "Our own script averages the atoms' charges, and gives any maximum of the density on a bond between two like atoms of a non-metal or metalloid to those atoms.", "The values leave out spin–orbit coupling.", "The remaining notes are on the crystal's structure and ground state.", "The gap in r²SCAN is typically 20 to 30% too narrow, by our tests."], "values": {"mean_charges_e": {"Na": 0.86, "Au": 0.4, "S": -0.63}, "charges_of_unlike_sites_e": {"S1": -0.67, "S2": -0.59}, "mean_basin_volumes_Å3": {"Na": 9.6, "Au": 21.0, "S": 27.3}}, "structure": {"cell": {"a": 6.633, "b": 8.151, "c": 6.493, "beta": 103.69}, "sites": [["Na", "4e", 0.2305, 0.1308, 0.0094], ["Au", "4e", 0.2844, 0.6309, 0.997], ["S", "4e", 0.0876, 0.675, 0.2574], ["S", "4e", 0.4808, 0.0733, 0.7133]], "relaxed_in": "r²SCAN", "starting_structure": "a calculated one from the Alexandria database"}, "ground_state": {"method": "r²SCAN", "program": "our DFT code", "energy_above_hull_meV_per_atom": 0, "magnetic_order": "none"}, "run_times": {"this_property": ["Our DFT code, r²SCAN single point with Bader charges (16 atoms, 120 k-points): 19 s on 16 vCPUs (Intel Xeon)."]}}